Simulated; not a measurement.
{"formula": "TiZn15", "space_group": "P-6m2", "property": "plasma frequency and Fermi velocity", "method": {"name": "r²SCAN", "program": "The DFT code and BoltzTraP2 26.3.1", "known_error": "In our tests on 28 metals, its plasma frequencies missed the measured ones by 13% in the median and were mostly too high, most of all in the magnets Fe and FeSn, at 1.7 and 2.6 times the measured."}, "notes": ["BoltzTraP2 interpolated the bands from 488 irreducible k-points. The sums over the Fermi surface are at 300 K, without spin–orbit coupling. The plasma frequency is Drude's, unscreened. All electrons are taken to have one mean free path λ, which isn't calculated. Correlations that make electrons heavier are left out."], "values": {"plasma_frequency_eV": 4.73, "rms_fermi_velocity_1e5_m_per_s": 6.67, "resistivity_times_mean_free_path_1e-16_ohm_m2": 15.9, "lowest_plasma_frequency_eV": 3.75, "highest_plasma_frequency_eV": 5.15, "resistivity_times_mean_free_path_along_best_axis_1e-16_ohm_m2": 13.7, "resistivity_times_mean_free_path_along_worst_axis_1e-16_ohm_m2": 23.8}, "structure": {"cell": {"a": 5.565, "c": 8.575}, "sites": [["Ti", "1a", 0, 0, 0], ["Zn", "1b", 0, 0, 0.5], ["Zn", "2h", "1/3", "2/3", 0.2435], ["Zn", "3j", 0.5049, 0.4951, 0], ["Zn", "3k", 0.4979, 0.5021, 0.5], ["Zn", "6n", 0.8344, 0.1656, 0.2531]], "relaxed_in": "r²SCAN", "starting_structure": "a calculated one from the Alexandria database"}, "ground_state": {"method": "r²SCAN", "program": "dft", "energy_above_hull_meV_per_atom": 44, "magnetic_order": "none"}, "notes_on_the_results": {"notes": ["The plasma frequency is 5.15 eV in the ab plane and 3.75 along c, with a root mean square of 4.73. On their own k-mesh, these sums have 0.28 states per eV and atom at the Fermi level.", "The resistivity times λ is 13.7 × 10⁻¹⁶ Ω m² in the ab plane and 23.8 along c, with a harmonic mean of 15.9."]}, "run_times": {"this_property": ["r²SCAN single point with band energies, 7 runs (16 atoms, 245 k-points): from 16 s (bands at 48 k-points) to 49 s (bands at 320 k-points) on 16 vCPUs (AMD EPYC), summing to 4.1 min.", "BoltzTraP2, band interpolation and Boltzmann transport, 4 runs (16 atoms): from 7 s (8 bands, 95 irreducible k-points) to 12 s (8 bands, 488 irreducible k-points) on 4 vCPUs (AMD EPYC), summing to 35 s.", "Together these used 68 vCPU-minutes."]}}